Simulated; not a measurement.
{"formula": "Y8NTe4S3", "space_group": "R-3m", "property": "plasma frequency and Fermi velocity", "method": {"name": "r²SCAN", "program": "The DFT code and BoltzTraP2 26.3.1", "known_error": "In our tests on 28 metals, its plasma frequencies missed the measured ones by 13% in the median and were mostly too high, most of all in the magnets Fe and FeSn, at 1.7 and 2.6 times the measured."}, "notes": ["BoltzTraP2 interpolated the bands from 189 irreducible k-points. The sums over the Fermi surface are at 300 K, without spin–orbit coupling. The plasma frequency is Drude's, unscreened. All electrons are taken to have one mean free path λ, which isn't calculated. Correlations that make electrons heavier are left out."], "values": {"plasma_frequency_eV": 2.41, "rms_fermi_velocity_1e5_m_per_s": 4.58, "resistivity_times_mean_free_path_1e-16_ohm_m2": 41.5, "lowest_plasma_frequency_eV": 1.21, "highest_plasma_frequency_eV": 2.82, "resistivity_times_mean_free_path_along_best_axis_1e-16_ohm_m2": 30.5, "resistivity_times_mean_free_path_along_worst_axis_1e-16_ohm_m2": 148}, "structure": {"cell": {"a": 8.024, "c": 20.781}, "sites": [["Y", "6c", 0, 0, 0.2653], ["Y", "18h", 0.1535, 0.8465, 0.0646], ["N", "3a", 0, 0, 0], ["Te", "3b", 0, 0, 0.5], ["Te", "9d", 0.5, 0, 0.5], ["S", "9e", 0.5, 0, 0]], "relaxed_in": "r²SCAN", "starting_structure": "a calculated one from the Alexandria database"}, "ground_state": {"method": "r²SCAN", "program": "dft", "energy_above_hull_meV_per_atom": 75, "magnetic_order": "none"}, "notes_on_the_results": {"notes": ["The plasma frequency is 2.82 eV in the ab plane and 1.21 along c, with a root mean square of 2.41. On their own k-mesh, these sums have 0.26 states per eV and atom at the Fermi level.", "The resistivity times λ is 30.5 × 10⁻¹⁶ Ω m² in the ab plane and 148 along c, with a harmonic mean of 41.5."]}, "run_times": {"this_property": ["r²SCAN single point with band energies, 5 runs (16 atoms, 5×5×5 k-mesh): from 7 s (bands at 32 k-points) to 64 s (bands at 320 k-points) on 16 vCPUs, summing to 2.0 min.", "BoltzTraP2, band interpolation and Boltzmann transport, 3 runs (16 atoms, 6 bands): from 2 s (32 irreducible k-points) to 3 s (189 irreducible k-points) on 4 vCPUs (AMD EPYC), summing to 7 s.", "Together these used 32 vCPU-minutes."]}}